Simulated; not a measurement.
{"material": "amorphous Ti₀.₉Al₀.₁O₁.₉₅ on Ge", "family": "amorphous insulators on silicon, germanium and other cubic channels", "design": {"channel": "Ge", "host": "Ti", "guest": "Al", "share": 0.1, "nitrogen": 0}, "what": "one periodic stack of amorphous Ti₀.₉Al₀.₁O₁.₉₅ and Ge(001), with two interfaces", "formula": "Al4Ti39Ge88O100", "method": "A stack is periodic, with two abrupt interfaces on Ge(001), and has no native oxide, interlayer, hydrogen or fixed charge. The insulator has just enough extra anions to take the electrons of the faces' cut bonds. The insulator was melted and quenched between the faces by the learned potential PET-MAD, with every mass set to 25 u, under restraints that keep the channel whole, its back bonds free of anions, the anions apart and the film unpolarised. Then r²SCAN relaxed it for up to about eight steps at one k-point, with the channel's inner planes held, and lined up the two sides by the potentials at their atoms. The insulator's edges are medians over 6 cells of the glass alone, which PET-MAD quenched and r²SCAN relaxed. They are from PBE0 with 1/ε∞ of exact exchange, in one snapshot of PET-MAD's zero-point and 300 K vibrations. The channel's edges are HSE06's at r²SCAN's lattice, with the valence edge raised as spin–orbit coupling raises r²SCAN's. The code is our DFT code, but for the channel's lattice and spin–orbit shift and the glass's ε∞, which are VASP's.", "check_against_measurements": {"summary": "This method failed its check, against internal photoemission from one group on 12 channels and photoemission from seven groups on silicon. Between channels, a change in the insulator's conduction edge over the channel's valence edge was 0.68 eV off (root mean square), where 0.5 was allowed and predicting no change gives 0.70. A change of insulator was 0.69 eV off for electrons, against 0.64, and 0.87 for holes, against 0.92. Without silica, both were about twice as far off as predicting no change. Against internal photoemission, the conduction edges of insulators other than silica lay 0.5 eV too low on silicon, on average, and 0.5 eV too high on germanium. Barriers for holes were 0.7 eV too high on average, and Al₂O₃'s and HfO₂'s on silicon 0.9 to 2.3 eV too high. Nine of the alloy channels weren't compared, SiGe among them. The channel's gap, which the barrier for electrons subtracts, is unchecked, as are the density, the permittivity and the bonds.", "properties": {}}, "caveats": ["The potential feels no long-range field, and it sets where the ions near the interface end up, and so the interface's dipole. Melting eight pairs again in r²SCAN moved their mean barriers by up to 0.7 eV, and the standard errors leave that out.", "A stack has a gap if r²SCAN gives it over 0.3 eV at its one k-point. The others are averaged in, and the mean is unsound if they are the majority.", "By our own rule, a cell is partly crystallised if its cations' strongest Bragg peak is over half a perfect crystal's. Glassy ones have 0.15 to 0.4 of it, and some lie between.", "The hybrid's gaps of these glasses can miss those of real films by about 2 eV either way. Silica's is 9.9 eV against a measured 8.9 (Afanas'ev and Stesmans, 2000)."], "this_stack": {"electron_barrier_ev": 0.957, "hole_barrier_ev": 3.18, "r2scan_gap_at_one_k_point_ev": 0.99}, "mean_of_all_stacks": {"electron_barrier_ev": 1.096, "hole_barrier_ev": 3.04, "percent_with_a_gap": 100.0}, "partly_crystallised": false, "strongest_bragg_peak_of_the_cations": 0.24, "mean_atom_of_the_channel_faces": {"bonds_to_insulator_anions": 2.062, "bonds_to_insulator_cations": 0.062, "bonds_along_the_face": 0.0, "share_with_under_four_bonds": 0.0}, "largest_force_left_ev_angstrom": 0.179, "quench_ps": 13.8, "structure_from_learned_potential": {"lattice_angstrom": [[11.361, 0.0, 0.0], [0.0, 11.361, 0.0], [0.0, 0.0, 32.816]], "sites_fractional": [["Ge", 0.0259, 0.0258, 0.4262], ["Ge", 0.2425, 0.225, 0.4318], ["Ge", 0.032, 0.5276, 0.435], ["Ge", 0.2381, 0.749, 0.4385], ["Ge", 0.5206, 0.0179, 0.4423], ["Ge", 0.7126, 0.2478, 0.4344], ["Ge", 0.5132, 0.5116, 0.4207], ["Ge", 0.7355, 0.7158, 0.4341], ["Ge", 0.1348, 0.3778, 0.3928], ["Ge", 0.3842, 0.1152, 0.3911], ["Ge", 0.1349, 0.8782, 0.3883], ["Ge", 0.369, 0.6399, 0.3904], ["Ge", 0.6241, 0.3708, 0.3812], ["Ge", 0.8678, 0.1375, 0.3936], ["Ge", 0.6251, 0.8744, 0.396], ["Ge", 0.8825, 0.6206, 0.39], ["Ge", 0.0, 0.2558, 0.3491], ["Ge", 0.2569, 0.0012, 0.3457], ["Ge", 0.0022, 0.7527, 0.3472], ["Ge", 0.253, 0.5033, 0.3475], ["Ge", 0.4942, 0.2441, 0.3446], ["Ge", 0.751, 0.0002, 0.3499], ["Ge", 0.5022, 0.7568, 0.348], ["Ge", 0.7563, 0.501, 0.345], ["Ge", 0.125, 0.125, 0.3029], ["Ge", 0.375, 0.375, 0.3029], ["Ge", 0.125, 0.625, 0.3029], ["Ge", 0.375, 0.875, 0.3029], ["Ge", 0.625, 0.125, 0.3029], ["Ge", 0.875, 0.375, 0.3029], ["Ge", 0.625, 0.625, 0.3029], ["Ge", 0.875, 0.875, 0.3029], ["Ge", 0.0, 0.0, 0.2596], ["Ge", 0.25, 0.25, 0.2596], ["Ge", 0.0, 0.5, 0.2596], ["Ge", 0.25, 0.75, 0.2596], ["Ge", 0.5, 0.0, 0.2596], ["Ge", 0.75, 0.25, 0.2596], ["Ge", 0.5, 0.5, 0.2596], ["Ge", 0.75, 0.75, 0.2596], ["Ge", 0.125, 0.375, 0.2164], ["Ge", 0.375, 0.125, 0.2164], ["Ge", 0.125, 0.875, 0.2164], ["Ge", 0.375, 0.625, 0.2164], ["Ge", 0.625, 0.375, 0.2164], ["Ge", 0.875, 0.125, 0.2164], ["Ge", 0.625, 0.875, 0.2164], ["Ge", 0.875, 0.625, 0.2164], ["Ge", 0.0, 0.25, 0.1731], ["Ge", 0.25, 0.0, 0.1731], ["Ge", 0.0, 0.75, 0.1731], ["Ge", 0.25, 0.5, 0.1731], ["Ge", 0.5, 0.25, 0.1731], ["Ge", 0.75, 0.0, 0.1731], ["Ge", 0.5, 0.75, 0.1731], ["Ge", 0.75, 0.5, 0.1731], ["Ge", 0.125, 0.125, 0.1298], ["Ge", 0.375, 0.375, 0.1298], ["Ge", 0.125, 0.625, 0.1298], ["Ge", 0.375, 0.875, 0.1298], ["Ge", 0.625, 0.125, 0.1298], ["Ge", 0.875, 0.375, 0.1298], ["Ge", 0.625, 0.625, 0.1298], ["Ge", 0.875, 0.875, 0.1298], ["Ge", 0.0008, 0.0027, 0.0835], ["Ge", 0.2473, 0.2535, 0.084], ["Ge", 0.9961, 0.5026, 0.0864], ["Ge", 0.2475, 0.7554, 0.0855], ["Ge", 0.4947, 0.0056, 0.0904], ["Ge", 0.7481, 0.2534, 0.0855], ["Ge", 0.5017, 0.4978, 0.0836], ["Ge", 0.7526, 0.7475, 0.0859], ["Ge", 0.113, 0.3776, 0.0411], ["Ge", 0.3855, 0.1303, 0.0446], ["Ge", 0.1297, 0.8827, 0.0385], ["Ge", 0.3753, 0.6313, 0.0432], ["Ge", 0.6351, 0.38, 0.0381], ["Ge", 0.8737, 0.1319, 0.0414], ["Ge", 0.6177, 0.8798, 0.0512], ["Ge", 0.872, 0.6201, 0.04], ["Ge", 0.9685, 0.2763, 0.9941], ["Ge", 0.2877, 0.9905, 0.9995], ["Ge", 0.019, 0.7362, 0.9968], ["Ge", 0.2241, 0.529, 0.0035], ["Ge", 0.533, 0.2208, 0.9976], ["Ge", 0.7286, 0.0076, 0.0072], ["Ge", 0.4873, 0.7787, 0.0036], ["Ge", 0.763, 0.4916, 0.9845], ["O", 0.7726, 0.2669, 0.825], ["Ti", 0.848, 0.3905, 0.7037], ["O", 0.46, 0.2437, 0.9506], ["O", 0.5625, 0.9736, 0.7827], ["Ti", 0.9228, 0.8381, 0.5039], ["O", 0.1393, 0.0189, 0.8925], ["Ti", 0.2845, 0.4488, 0.9088], ["O", 0.8882, 0.5212, 0.5651], ["O", 0.0723, 0.6166, 0.7994], ["Ti", 0.2942, 0.8968, 0.6188], ["O", 0.0277, 0.2002, 0.9524], ["Ti", 0.8512, 0.416, 0.6048], ["O", 0.5254, 0.6986, 0.6751], ["O", 0.9655, 0.3002, 0.6897], ["O", 0.1426, 0.2544, 0.5432], ["O", 0.2055, 0.23, 0.6217], ["Ti", 0.2694, 0.1701, 0.526], ["O", 0.5724, 0.1113, 0.6992], ["O", 0.1421, 0.4207, 0.648], ["Ti", 0.6462, 0.605, 0.6708], ["O", 0.6374, 0.4591, 0.9528], ["Ti", 0.1968, 0.9242, 0.8495], ["O", 0.3449, 0.9247, 0.8245], ["O", 0.3414, 0.0355, 0.6496], ["O", 0.2922, 0.7915, 0.4852], ["Ti", 0.382, 0.6899, 0.7053], ["Ti", 0.0757, 0.0809, 0.7279], ["Ti", 0.5741, 0.1198, 0.7551], ["O", 0.8944, 0.0231, 0.9039], ["Ti", 0.0242, 0.1191, 0.9036], ["O", 0.9728, 0.312, 0.6011], ["O", 0.5729, 0.745, 0.825], ["Ti", 0.7119, 0.7002, 0.8441], ["Ti", 0.56, 0.4704, 0.7453], ["O", 0.3214, 0.8196, 0.6681], ["Ti", 0.7847, 0.6885, 0.7449], ["O", 0.5226, 0.1807, 0.8085], ["O", 0.5775, 0.7384, 0.9619], ["O", 0.3726, 0.1741, 0.5691], ["O", 0.1451, 0.4138, 0.8137], ["O", 0.9917, 0.6755, 0.8663], ["Ti", 0.7986, 0.9611, 0.8662], ["Ti", 0.0035, 0.8303, 0.584], ["O", 0.3868, 0.0835, 0.7458], ["O", 0.6817, 0.5664, 0.8737], ["O", 0.0597, 0.6597, 0.6602], ["O", 0.727, 0.1456, 0.7599], ["O", 0.9098, 0.4531, 0.845], ["Ti", 0.5938, 0.4644, 0.5856], ["O", 0.5105, 0.2993, 0.7381], ["O", 0.0575, 0.1023, 0.6742], ["Ti", 0.57, 0.258, 0.6787], ["Ti", 0.013, 0.5597, 0.5344], ["Al", 0.6309, 0.459, 0.4865], ["O", 0.1287, 0.4918, 0.5616], ["O", 0.8007, 0.6256, 0.9572], ["O", 0.5997, 0.3174, 0.882], ["O", 0.4912, 0.4306, 0.4648], ["O", 0.3038, 0.246, 0.7957], ["Ti", 0.0482, 0.5187, 0.8453], ["Ti", 0.1565, 0.5543, 0.6795], ["O", 0.7265, 0.8102, 0.8921], ["Ti", 0.8744, 0.1361, 0.7827], ["O", 0.444, 0.4369, 0.6024], ["Ti", 0.0916, 0.6991, 0.9095], ["O", 0.2974, 0.4245, 0.7455], ["O", 0.1494, 0.5362, 0.8938], ["O", 0.6326, 0.1068, 0.9812], ["O", 0.4267, 0.5007, 0.8931], ["Al", 0.3466, 0.9063, 0.5162], ["O", 0.0361, 0.2012, 0.7763], ["O", 0.3835, 0.2981, 0.6716], ["O", 0.3827, 0.8762, 0.9816], ["O", 0.138, 0.8865, 0.6076], ["O", 0.6136, 0.5081, 0.5348], ["O", 0.7897, 0.6146, 0.7994], ["O", 0.8739, 0.0413, 0.8242], ["O", 0.4042, 0.1089, 0.872], ["O", 0.7263, 0.3081, 0.6859], ["O", 0.2929, 0.4561, 0.963], ["O", 0.1239, 0.6469, 0.4513], ["O", 0.0206, 0.7311, 0.5351], ["O", 0.3231, 0.5701, 0.666], ["O", 0.875, 0.386, 0.972], ["O", 0.9329, 0.0342, 0.7437], ["Ti", 0.1133, 0.255, 0.6703], ["O", 0.9137, 0.9221, 0.5501], ["Ti", 0.3499, 0.1724, 0.9189], ["O", 0.5457, 0.4596, 0.6803], ["O", 0.7126, 0.3532, 0.5935], ["O", 0.3624, 0.8735, 0.5702], ["Ti", 0.5842, 0.4654, 0.9009], ["O", 0.5366, 0.2052, 0.6279], ["O", 0.1211, 0.1335, 0.4468], ["O", 0.2315, 0.6412, 0.7301], ["O", 0.901, 0.7522, 0.6122], ["O", 0.275, 0.0784, 0.9557], ["O", 0.6729, 0.0575, 0.8675], ["O", 0.642, 0.5902, 0.449], ["Al", 0.9076, 0.6563, 0.6537], ["O", 0.7902, 0.6985, 0.6853], ["Ti", 0.3707, 0.0857, 0.817], ["O", 0.4683, 0.9639, 0.4881], ["O", 0.7337, 0.3503, 0.4736], ["Ti", 0.5328, 0.8241, 0.7776], ["O", 0.0431, 0.2257, 0.8616], ["O", 0.1322, 0.6335, 0.9755], ["O", 0.2627, 0.2945, 0.8978], ["O", 0.9945, 0.7822, 0.9458], ["Ti", 0.6382, 0.2028, 0.847], ["O", 0.7777, 0.894, 0.9741], ["O", 0.3124, 0.2468, 0.4785], ["Ti", 0.3343, 0.9633, 0.7096], ["O", 0.6274, 0.1286, 0.4544], ["O", 0.4702, 0.6031, 0.7462], ["O", 0.0687, 0.4882, 0.7242], ["O", 0.7066, 0.5365, 0.7245], ["O", 0.203, 0.084, 0.823], ["O", 0.1938, 0.22, 0.7172], ["O", 0.8571, 0.387, 0.7609], ["Ti", 0.3775, 0.1828, 0.6238], ["Ti", 0.1243, 0.3429, 0.5878], ["Ti", 0.1686, 0.5212, 0.7634], ["Ti", 0.1365, 0.2397, 0.8171], ["O", 0.9269, 0.7557, 0.7542], ["O", 0.8683, 0.4997, 0.6551], ["O", 0.0819, 0.8674, 0.8158], ["O", 0.9821, 0.4944, 0.4846], ["O", 0.6646, 0.5789, 0.6167], ["O", 0.8309, 0.8212, 0.8292], ["O", 0.6643, 0.7859, 0.7496], ["O", 0.1889, 0.9619, 0.7265], ["O", 0.4063, 0.8351, 0.7385], ["O", 0.983, 0.9345, 0.4675], ["O", 0.1953, 0.7926, 0.8871], ["O", 0.7983, 0.7612, 0.4811], ["Al", 0.4078, 0.4461, 0.6538], ["Ti", 0.7866, 0.4269, 0.807], ["Ti", 0.3385, 0.2743, 0.7422], ["O", 0.6248, 0.4432, 0.7941], ["Ti", 0.7282, 0.7651, 0.9457], ["Ti", 0.9717, 0.7582, 0.8079], ["O", 0.2419, 0.0199, 0.5175]]}, "structure_after_r2scan": {"lattice_angstrom": [[11.361, 0.0, 0.0], [0.0, 11.361, 0.0], [0.0, 0.0, 32.816]], "sites_fractional": [["Ge", 0.0191, 0.0278, 0.4252], ["Ge", 0.2359, 0.2234, 0.43], ["Ge", 0.0264, 0.5279, 0.4331], ["Ge", 0.23, 0.7473, 0.4364], ["Ge", 0.5163, 0.0195, 0.4393], ["Ge", 0.7073, 0.2496, 0.4336], ["Ge", 0.5054, 0.5104, 0.4208], ["Ge", 0.7267, 0.7148, 0.4322], ["Ge", 0.1304, 0.3779, 0.3924], ["Ge", 0.3788, 0.1163, 0.3899], ["Ge", 0.1274, 0.8793, 0.388], ["Ge", 0.3649, 0.6398, 0.39], ["Ge", 0.618, 0.3727, 0.3811], ["Ge", 0.8631, 0.1396, 0.3931], ["Ge", 0.6206, 0.8741, 0.3949], ["Ge", 0.8771, 0.6217, 0.3897], ["Ge", 0.9984, 0.2542, 0.3482], ["Ge", 0.2537, 0.9988, 0.345], ["Ge", 0.9996, 0.7512, 0.3463], ["Ge", 0.2512, 0.5017, 0.3468], ["Ge", 0.4924, 0.243, 0.3436], ["Ge", 0.7496, 0.9996, 0.3491], ["Ge", 0.5001, 0.7549, 0.347], ["Ge", 0.7536, 0.4994, 0.3446], ["Ge", 0.125, 0.125, 0.3029], ["Ge", 0.375, 0.375, 0.3029], ["Ge", 0.125, 0.625, 0.3029], ["Ge", 0.375, 0.875, 0.3029], ["Ge", 0.625, 0.125, 0.3029], ["Ge", 0.875, 0.375, 0.3029], ["Ge", 0.625, 0.625, 0.3029], ["Ge", 0.875, 0.875, 0.3029], ["Ge", 0.0, 0.0, 0.2596], ["Ge", 0.25, 0.25, 0.2596], ["Ge", 0.0, 0.5, 0.2596], ["Ge", 0.25, 0.75, 0.2596], ["Ge", 0.5, 0.0, 0.2596], ["Ge", 0.75, 0.25, 0.2596], ["Ge", 0.5, 0.5, 0.2596], ["Ge", 0.75, 0.75, 0.2596], ["Ge", 0.125, 0.375, 0.2164], ["Ge", 0.375, 0.125, 0.2164], ["Ge", 0.125, 0.875, 0.2164], ["Ge", 0.375, 0.625, 0.2164], ["Ge", 0.625, 0.375, 0.2164], ["Ge", 0.875, 0.125, 0.2164], ["Ge", 0.625, 0.875, 0.2164], ["Ge", 0.875, 0.625, 0.2164], ["Ge", 0.0, 0.25, 0.1731], ["Ge", 0.25, 0.0, 0.1731], ["Ge", 0.0, 0.75, 0.1731], ["Ge", 0.25, 0.5, 0.1731], ["Ge", 0.5, 0.25, 0.1731], ["Ge", 0.75, 0.0, 0.1731], ["Ge", 0.5, 0.75, 0.1731], ["Ge", 0.75, 0.5, 0.1731], ["Ge", 0.125, 0.125, 0.1298], ["Ge", 0.375, 0.375, 0.1298], ["Ge", 0.125, 0.625, 0.1298], ["Ge", 0.375, 0.875, 0.1298], ["Ge", 0.625, 0.125, 0.1298], ["Ge", 0.875, 0.375, 0.1298], ["Ge", 0.625, 0.625, 0.1298], ["Ge", 0.875, 0.875, 0.1298], ["Ge", 0.0021, 0.0002, 0.0843], ["Ge", 0.2485, 0.2517, 0.0854], ["Ge", 0.9972, 0.501, 0.0865], ["Ge", 0.2485, 0.753, 0.0855], ["Ge", 0.4975, 0.0023, 0.0909], ["Ge", 0.7486, 0.2522, 0.0856], ["Ge", 0.5021, 0.4965, 0.0842], ["Ge", 0.7556, 0.744, 0.0866], ["Ge", 0.1139, 0.372, 0.0419], ["Ge", 0.3842, 0.1266, 0.0463], ["Ge", 0.1272, 0.8772, 0.0384], ["Ge", 0.3753, 0.6271, 0.0426], ["Ge", 0.6328, 0.3779, 0.0382], ["Ge", 0.8731, 0.1263, 0.0419], ["Ge", 0.6188, 0.8732, 0.0515], ["Ge", 0.8689, 0.613, 0.0397], ["Ge", 0.968, 0.2715, 0.9958], ["Ge", 0.2865, 0.9862, 0.0027], ["Ge", 0.0172, 0.7258, 0.9983], ["Ge", 0.2255, 0.5191, 0.0039], ["Ge", 0.5332, 0.2152, 0.0008], ["Ge", 0.7277, 0.0015, 0.008], ["Ge", 0.4859, 0.7766, 0.0042], ["Ge", 0.76, 0.4839, 0.9849], ["O", 0.7836, 0.2693, 0.8261], ["Ti", 0.8236, 0.3979, 0.7036], ["O", 0.4628, 0.2419, 0.9533], ["O", 0.5039, 0.961, 0.7862], ["Ti", 0.9041, 0.8435, 0.5021], ["O", 0.1344, 0.0032, 0.8981], ["Ti", 0.2884, 0.4321, 0.909], ["O", 0.8857, 0.5207, 0.5639], ["O", 0.0971, 0.6059, 0.8008], ["Ti", 0.286, 0.8943, 0.6123], ["O", 0.0246, 0.194, 0.9535], ["Ti", 0.8594, 0.4191, 0.6052], ["O", 0.5292, 0.715, 0.6783], ["O", 0.9554, 0.3273, 0.6883], ["O", 0.1424, 0.2601, 0.5417], ["O", 0.211, 0.2539, 0.6206], ["Ti", 0.2684, 0.1727, 0.5242], ["O", 0.6095, 0.0875, 0.7053], ["O", 0.1299, 0.4408, 0.6451], ["Ti", 0.6475, 0.6139, 0.6737], ["O", 0.6449, 0.4406, 0.9489], ["Ti", 0.1945, 0.9054, 0.8577], ["O", 0.3452, 0.8826, 0.84], ["O", 0.3189, 0.0336, 0.6422], ["O", 0.2842, 0.7932, 0.4828], ["Ti", 0.3809, 0.7029, 0.7006], ["Ti", 0.0584, 0.0991, 0.723], ["Ti", 0.5561, 0.1016, 0.758], ["O", 0.8904, 0.0171, 0.9023], ["Ti", 0.0231, 0.111, 0.9055], ["O", 0.9816, 0.3125, 0.6032], ["O", 0.5711, 0.7421, 0.8248], ["Ti", 0.7097, 0.692, 0.8444], ["Ti", 0.5161, 0.4744, 0.7495], ["O", 0.3101, 0.8156, 0.6628], ["Ti", 0.7857, 0.6912, 0.7461], ["O", 0.4984, 0.1644, 0.8126], ["O", 0.573, 0.7361, 0.9615], ["O", 0.3736, 0.1797, 0.5673], ["O", 0.1638, 0.3981, 0.8166], ["O", 0.9942, 0.6585, 0.8659], ["Ti", 0.8036, 0.9514, 0.8634], ["Ti", 0.9912, 0.8299, 0.5809], ["O", 0.3813, 0.0881, 0.7249], ["O", 0.68, 0.5534, 0.8707], ["O", 0.0497, 0.6621, 0.6744], ["O", 0.6985, 0.1259, 0.7803], ["O", 0.9172, 0.4496, 0.8367], ["Ti", 0.5983, 0.4661, 0.5864], ["O", 0.5128, 0.2667, 0.7376], ["O", 0.0375, 0.12, 0.6688], ["Ti", 0.5727, 0.2254, 0.6825], ["Ti", 0.0059, 0.5634, 0.531], ["Al", 0.6261, 0.4594, 0.4862], ["O", 0.1278, 0.5019, 0.5572], ["O", 0.7905, 0.6201, 0.9569], ["O", 0.6027, 0.3001, 0.8763], ["O", 0.485, 0.4327, 0.4659], ["O", 0.2849, 0.2301, 0.7827], ["Ti", 0.0591, 0.5028, 0.8438], ["Ti", 0.1585, 0.5547, 0.6825], ["O", 0.7266, 0.803, 0.8908], ["Ti", 0.8698, 0.1479, 0.7861], ["O", 0.4554, 0.4233, 0.6061], ["Ti", 0.0855, 0.6774, 0.9124], ["O", 0.3546, 0.43, 0.7518], ["O", 0.1505, 0.5175, 0.8949], ["O", 0.631, 0.102, 0.9832], ["O", 0.4302, 0.4848, 0.8932], ["Al", 0.3415, 0.908, 0.5123], ["O", 0.0449, 0.1881, 0.7793], ["O", 0.3903, 0.2985, 0.6726], ["O", 0.3835, 0.877, 0.983], ["O", 0.131, 0.8819, 0.6012], ["O", 0.6138, 0.5084, 0.5351], ["O", 0.7789, 0.607, 0.7985], ["O", 0.8843, 0.0351, 0.8216], ["O", 0.4282, 0.0701, 0.8848], ["O", 0.7126, 0.308, 0.6823], ["O", 0.2916, 0.4429, 0.9631], ["O", 0.1192, 0.644, 0.4511], ["O", 0.0054, 0.7351, 0.5318], ["O", 0.3234, 0.5698, 0.6652], ["O", 0.878, 0.3826, 0.9735], ["O", 0.9062, 0.0747, 0.7377], ["Ti", 0.0918, 0.2713, 0.6642], ["O", 0.8929, 0.9199, 0.5502], ["Ti", 0.3578, 0.1604, 0.9233], ["O", 0.5357, 0.4815, 0.69], ["O", 0.7184, 0.3589, 0.596], ["O", 0.3606, 0.8709, 0.5659], ["Ti", 0.5879, 0.4448, 0.8983], ["O", 0.5286, 0.1723, 0.6322], ["O", 0.1167, 0.132, 0.4466], ["O", 0.2481, 0.6371, 0.7326], ["O", 0.9082, 0.7402, 0.6122], ["O", 0.2707, 0.0779, 0.9593], ["O", 0.6743, 0.0439, 0.8614], ["O", 0.6365, 0.5884, 0.448], ["Al", 0.9057, 0.6616, 0.6573], ["O", 0.786, 0.7144, 0.6862], ["Ti", 0.3955, 0.0353, 0.832], ["O", 0.4619, 0.9676, 0.4853], ["O", 0.7271, 0.3487, 0.4741], ["Ti", 0.5246, 0.7979, 0.7752], ["O", 0.0512, 0.2087, 0.8626], ["O", 0.1295, 0.6213, 0.9766], ["O", 0.2748, 0.2771, 0.8964], ["O", 0.9882, 0.7644, 0.9466], ["Ti", 0.6423, 0.1872, 0.8391], ["O", 0.7749, 0.8892, 0.9734], ["O", 0.3087, 0.2458, 0.4767], ["Ti", 0.3109, 0.9597, 0.7025], ["O", 0.6217, 0.1297, 0.4524], ["O", 0.4811, 0.6356, 0.7526], ["O", 0.1123, 0.4636, 0.7285], ["O", 0.7273, 0.5407, 0.7233], ["O", 0.2369, 0.072, 0.8317], ["O", 0.179, 0.235, 0.7102], ["O", 0.8449, 0.3637, 0.759], ["Ti", 0.3725, 0.1844, 0.6218], ["Ti", 0.1277, 0.3548, 0.5843], ["Ti", 0.2041, 0.515, 0.7666], ["Ti", 0.1519, 0.2236, 0.8184], ["O", 0.9339, 0.7357, 0.7568], ["O", 0.856, 0.5102, 0.6536], ["O", 0.0858, 0.8582, 0.8194], ["O", 0.9733, 0.4939, 0.4829], ["O", 0.6472, 0.5846, 0.6199], ["O", 0.8393, 0.8083, 0.8292], ["O", 0.6667, 0.8002, 0.7527], ["O", 0.1654, 0.975, 0.7218], ["O", 0.3881, 0.8412, 0.7336], ["O", 0.9704, 0.9384, 0.4669], ["O", 0.1911, 0.7745, 0.894], ["O", 0.783, 0.7628, 0.4802], ["Al", 0.4148, 0.4466, 0.6565], ["Ti", 0.7797, 0.4238, 0.804], ["Ti", 0.336, 0.2553, 0.734], ["O", 0.6143, 0.4336, 0.7903], ["Ti", 0.7234, 0.7607, 0.9454], ["Ti", 0.9831, 0.7434, 0.8109], ["O", 0.2379, 0.0226, 0.5176]]}, "definitions": "The barrier for holes is the channel's valence edge less the insulator's, and that for electrons is the insulator's conduction edge less the channel's. By our own rule, the glass's valence edge passes over one filled level for every 20 anions, which in oxides usually puts it 0.2 to 0.7 eV under the highest, and with nitrogen can put it further. Its conduction edge passes over up to as many empty levels that are spread over fewer than ten atoms.", "run_times": ["r²SCAN and HSE06 on the channel's crystal in our DFT code (8 atoms): 44 s on 16 vCPUs (Intel Xeon).", "melt, quench and vibrations of the glass with PET-MAD, 6 runs (106 atoms): 2,330 to 3,290 s each on 4 vCPUs (AMD EPYC).", "r²SCAN relaxation of the glass in our DFT code, 6 runs (106 atoms): 191 to 702 s each on 16 vCPUs (AMD EPYC, Intel Xeon).", "levels of the glass in our DFT code, once with HSE06 and twice with dielectric-dependent PBE0, 6 runs (106 atoms): 245 to 395 s each on 16 vCPUs (AMD EPYC).", "melt and quench of the insulator on the channel with PET-MAD, 10 runs (231 atoms): 935 to 1,271 s each on 16 vCPUs (AMD EPYC).", "r²SCAN relaxation of the stack in our DFT code, 10 runs (231 atoms): 268 to 1,085 s each on 16 vCPUs (AMD EPYC, Intel Xeon)."]}